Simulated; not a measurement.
{"formula": "Cs2UTa3O12", "space_group": "R-3m", "property": "magnetic ground state among collinear orders", "method": {"name": "r²SCAN", "program": "dft", "known_error": "On oxides and halides that come out as metals without a U in our tests, it told rightly whether a magnet has a net moment or is an antiferromagnet in 25 of 44, and gave moments to 32 of 38 that have no magnetic order. Its competing phases and elements may have used any of our builds. Put on one zero, their energies agreed within 0.13 meV per atom in nine of ten, but about one magnetic run in fifty ended in another state."}, "notes": ["The moments are spins alone, and a site's is that within a sphere whose radius is about 0.4 of its atom's shortest bond.", "A label such as O1 counts that element's sites, in the structure's order.", "The values with spin–orbit coupling rest on a further run, with no atom moved and the spins started along c. All the others leave it out.", "Without a U, r²SCAN can turn an insulating oxide or halide with moments into a metal.", "r²SCAN can give a metal moments that are too large, or that the real one lacks, and can choose the wrong order."], "caution": "Some of these results are doubtful; see the notes after them.", "structure": {"cell": {"a": 7.446, "c": 18.948}, "sites": [["Cs", "6c", 0, 0, 0.3845], ["U", "3a", 0, 0, 0], ["Ta", "9d", 0.5, 0, 0.5], ["O", "18h", 0.1244, 0.8756, 0.184], ["O", "18h", 0.1291, 0.8709, 0.936]], "relaxed_in": "r²SCAN", "starting_structure": "a calculated one from the Alexandria database"}, "values": {"magnetic_order": "ferromagnetic", "kind_of_order_is_decided_in_this_method": false, "net_moment_μB_per_formula_unit": 0.78, "magnetisation_T": 0.03, "site_moments_μB": {"O1": 0.07, "O2": 0.06}, "spin_polarisation_at_fermi_level_percent": -49, "with_spin_orbit": {"net_spin_moment_μB_per_formula_unit": 0.53}, "without_it_on_the_same_k_points": {"net_spin_moment_μB_per_formula_unit": 0.87}, "list_of_orders": [{"order": "parallel spins", "energy_meV_per_magnetic_atom": 0}, {"order": "no moments", "energy_meV_per_magnetic_atom": 1.1}]}, "ground_state": {"method": "r²SCAN", "program": "dft", "energy_above_hull_meV_per_atom": 44}, "notes_on_the_results": {"notes": ["By their coarse meshes of k-points, the list's energies can be several meV off.", "The polarisation is averaged over about 0.1 eV, and is negative since it favours the minority spin.", "The magnetic order is undecided, since the lowest states are too close to rank with confidence. One of them has no moments, and the values are for another.", "This is the lowest state found from seven collinear starts. The list's distances and energies, per O, are from rougher runs with fewer k-points, on the structure relaxed from parallel spins. With the full k-points, and relaxed only where that promised a gain, the best other state lies 0.3 meV per O higher.", "The ground state's Fermi level lies about 0.3 eV below a gap of about 1.9 eV, with 1 hole between them for every 18 atoms. It isn't a half-metal: the majority spin has a gap of 2.14 eV, but the Fermi level lies 0.07 eV below it."]}}